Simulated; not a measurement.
{"step": "Ni(dmap)2* → Ni(CH3N(CH3)CH2C(CH3)O)(dmap)* + H*", "covered_by": "Cl*, 8 in the cell, or 5.2 a nm²", "abbreviations": {"dmap": "1-dimethylamino-2-propoxide, C5H12NO"}, "face": "NiSi(111)", "about": "Part of a network of reactions for the thermal atomic layer deposition of NiSi on itself. The slab was cut from the crystal at rev-vdW-DF2's lattice (a = 5.156, b = 3.364, c = 5.600 Å), and is 8.2 Å thick, with its lowest 57% of atoms held and Ni and Si outermost. In rev-vdW-DF2 it had the lowest surface energy, by only 1 to 3%, of 39 endings of 9 low-index faces that aren't polar, each in its smallest cell, at chemical potentials midway between those of the film's equilibria with its two neighbouring solids. In rev-vdW-DF2's tests of this slab with Cl, CO and an adatom, a finer k-mesh than the energies' moved an energy of adsorption by up to 0.01 eV (0.8%), a wider cell (where the site was the same) by 0.009 eV (0.7%), and more held layers by 0.03 eV (2.3%), where the percentages are of those energies' mean size.", "method": "Plane-wave PAW DFT in our DFT code. rev-vdW-DF2 made the structures and vibrations, from starts that learned potentials proposed, and r²SCAN+rVV10, optB88-vdW and RPBE are single points on those structures. optB88-vdW is close kin to rev-vdW-DF2, so their agreement shows little. RPBE has no dispersion, so it binds large fragments too weakly, to the slab and to each other. A star marks what is adsorbed. Energies are electronic, with no zero-point energy unless they say so. PET-MAD ran with D3 dispersion. The slab is Ni56Si64, with its lowest 68 atoms held, in a cell of 1.54 nm² by 27.5 Å, with a dipole correction. Its k-mesh is 2×2 shifted for structures and 3×3 shifted for energies, which are extrapolated from a Gaussian smearing of 0.2 eV. Each energy had a search for lower electronic states. rev-vdW-DF2's also tested for a magnet, and the other methods have spin only where it found one. In a bond or a structure the slab's atoms are marked (s) and the layer's (l), and z is from the slab's highest atom under the layer alone. Atoms count as bonded within 1.22 times the sum of their covalent radii plus 0.1 Å, and hollows of different stacking aren't told apart. Wavenumbers are with the slab held still, so by the reduced mass the stretch of a bond to one of its atoms is too low, by up to about half where that atom is much the lighter. The layer is held still too, so the stretch of a heavy atom's bond to one of its light atoms can be several times too low. The layer's copies are spectators, and whatever the equation names is added to them. Every structure has that same count, which stay whole on the slab but are arranged anew, and its energy is taken against the layer alone, as its own search arranged it, which needn't be the lowest way. What is added can squeeze the spectators into the rest of a small cell, which can cost more than on a wide face at this coverage. Only a metal atom that is added, bare or in a complex, may bond to spectators, and not if one of its ligands is their like. Any other bond to one counts as another species, and so as another step. Whether such a layer would form, or last at a process's temperature, isn't tested here. Each reactant and product is at its lowest found, in a cell of its own with the whole layer. But Ni(dmap)2* was sought by landing the free molecule, so a lower form may lie behind a barrier. A path may pass through such a form, and the values still count from the given one.", "the_layer_alone_in_rev-vdW-DF2": {"copies_by_their_bonds": {"Cl to 1 Si": 8}}, "search": "The learned potential PET-MAD began 18 scans and 40 guesses with the bonds half made, tried tops in 64 further arrangements of the spectators, and refined the lowest. A further search put DFT's top on the clean face among the spectators. DFT tried only the lowest few paths, and a lower one may exist. Moves between sites, of the spectators too, are taken to be faster than the step.", "known_errors": ["Against 15 barriers of small molecules on Ru, Rh, Ir and NiAl, derived from measurements (three are those of functionals that match molecular beams, one of them RPBE), the mean absolute error was 0.41 eV (46% of the mean size) in rev-vdW-DF2, 0.50 (55%) in r²SCAN+rVV10, 0.35 (39%) in optB88-vdW and 0.16 (18%) in RPBE. On average rev-vdW-DF2 put the 7 from the gas 0.56 eV (77%) too low, the 5 splittings on the surface 0.29 eV (31%) too low and the 3 recombinations 0.28 eV (22%) too high. In rev-vdW-DF2, 29 differences between them of over 0.2 eV (0.87 on average) were 58% off, and 86% had the right sign. So rev-vdW-DF2 missed our pass mark (0.2 eV and 25%, with differences under 50% off and 85% right in sign). RPBE met it. Trends between faces are barely tested. No measured case had a halogen, a precursor or a large ligand, or was on Mo or a silicide.", "In all 26 whole reactions that were checked against tabulated enthalpies (of metal halides, carbonyls and RuO₄), all four methods put the way from the gaseous precursor to the film too far uphill, by a mean 1.6 to 1.9 eV a molecule (47% to 57% of the mean size). Their spread doesn't show this error, and how it's shared among the steps is unknown.", "That check is of clean faces. Among spectators only two values were checked, water's binding among O on Ru and CO's barrier to burning among O on Rh (with 0.44 of a layer, against the measured 0.5), and the mean absolute error was 0.18 eV (20% of the mean size) in rev-vdW-DF2, 0.33 (37%) in r²SCAN+rVV10, 0.18 (21%) in optB88-vdW and 0.27 (30%) in RPBE. These are too few for a pass.", "A lower arrangement may exist. A fragment that is no step's reactant has seldom had such a start.", "Of 161 random states and tops on covered faces, a search twice as long from another seed found one lower by over 0.1 eV for 29 (18%), by 1.12 eV at most, and only a higher one for 25. It found one for 1 of the 2 that had none.", "In 14 random cases with no spin in the narrower cells, VASP's r²SCAN+rVV10 gave the saddles' heights over their two ends within 0.008 eV of this program's on average (1.0% of their mean size), and 0.04 eV at worst."], "outcome": "The top is a saddle that was converged on DFT's forces, with a negative curvature along its mode. DFT relaxations from its two sides gave the structures before and after it. Those could stop at 0.05 eV/Å, so either may be a shelf and no true minimum.", "top_above_the_reactants_eV": {"covered": {"rev-vdW-DF2": 1.53, "r²SCAN+rVV10": 1.63, "optB88-vdW": 1.57, "RPBE": 1.48, "range": "0.15 eV, 10% of their mean size (0.10 eV without RPBE)"}, "clean": {"rev-vdW-DF2": 1.87, "r²SCAN+rVV10": 1.96, "optB88-vdW": 1.97, "RPBE": 2.04}}, "top_above_the_free_molecule_eV": {"covered": {"rev-vdW-DF2": -1.18, "r²SCAN+rVV10": -1.29, "optB88-vdW": -1.39, "RPBE": 1.85, "range": "3.24 eV, 227% of their mean size (0.21 eV without RPBE)", "signs": "differ, but only by RPBE's"}, "clean": {"rev-vdW-DF2": -2.84, "r²SCAN+rVV10": -3.11, "optB88-vdW": -2.9, "RPBE": -0.68}}, "rise_of_the_top_from_the_clean_face_eV": {"rev-vdW-DF2": 1.66, "r²SCAN+rVV10": 1.83, "optB88-vdW": 1.5, "RPBE": 2.54, "range": "1.04 eV, 55% of their mean size (0.33 eV without RPBE)", "signs": "agree"}, "entrance": "PET-MAD pressed the molecule through the layer onto the slab and lifted it off in several ways, and DFT relaxed only the highest point of the lowest one or two, with the height of its centre held and springs that keep its bonds from stretching far, which can raise it. A point whose layer then moved by over 0.8 Å is passed over, so the easiest way in may be lower. It lay 1.8 Å from the slab, and at -0.35 eV against the free molecule in rev-vdW-DF2. So no clear barrier over the gas was seen, but the potential may hide one further in. In rev-vdW-DF2 it takes 0.7 eV/Å to hold it there, so it's on a steep slope, and the top lies elsewhere. The layer moved by up to 0.7 Å in that relaxation, so a point further in may lie higher.", "rates": {"about": "By transition-state theory, at kT/h over the highest in free energy of the top and the two sides, with no tunnelling, diffusion or count of equivalent paths. Where two fragments meet, a constant is per site, and is to be multiplied by both coverages. The adsorbate's atoms vibrate harmonically on a rigid slab, with imaginary modes and those under 50 cm⁻¹ raised to that, which understates the entropy of what is loosely bound. They leave out the layer's own vibrations and the entropy of its arrangements. The products apart have no energy here, so no rise to them is counted.", "°C": [200, 300, 400], "forward": {"rev-vdW-DF2_zero_point_change_to_the_top_eV": -0.21, "rev-vdW-DF2_prefactor_over_the_top_at_300_°C_per_s": "1.6e+13", "log10_rate_constant_per_s": {"rev-vdW-DF2": [-1.0, 1.6, 3.4], "r²SCAN+rVV10": [-2.1, 0.6, 2.6], "optB88-vdW": [-1.4, 1.2, 3.1], "RPBE": [-0.5, 2.0, 3.7], "range": [1.6, 1.4, 1.1], "range_without_RPBE": [1.1, 1.0, 0.8]}}, "from_the_gas": {"about": "Of an ideal gas that is trapped at every collision, and then either leaves or takes this step, on 15 sites a nm². It assumes a free way to where the path begins, which may be a ready hole in the layer, so the real chance may be orders of magnitude lower.", "collisions_per_site_and_s_at_10_Pa": [5000.0, 4500.0, 4200.0], "log10_chance_per_collision_if_the_way_in_is_free": {"rev-vdW-DF2": [0.0, 0.0, 0.0], "r²SCAN+rVV10": [0.0, 0.0, 0.0], "optB88-vdW": [0.0, 0.0, 0.0], "RPBE": [-24.0, -20.7, -18.3], "range": [24.0, 20.7, 18.3], "range_without_RPBE": [0.0, 0.0, 0.0]}}}, "in_rev-vdW-DF2": {"apart": {"Ni(dmap)2*": "Ni to 2 Ni and 3 Si; O to 1 Si (×2)"}, "along_the_path": {"before": {"eV_against_the_top_on_the_structures_mesh": -1.51, "parting_C6–H7_Å": 1.1, "bonded": "Ni to 2 Ni and 3 Si; O to 1 Si (×2)"}, "top": {"eV_against_the_top_on_the_structures_mesh": 0.0, "parting_C6–H7_Å": 1.61, "bonded": "Ni to 3 Si; H to 1 Si; O to 1 Si"}, "after": {"eV_against_the_top_on_the_structures_mesh": -0.25, "parting_C6–H7_Å": 2.56, "bonded": "Ni to 3 Si; H to 1 Si; O to 1 Si"}}, "at_the_top": {"bonds_to_the_slab_Å": {"Ni1–Si(s)": [2.2, 2.21, 2.58], "H7–Si(s)": [1.65], "O27–Si(s)": [1.7]}, "own_bonds_Å": {"C2–C6": 1.5, "Ni1–O8": 2.0, "C6–O8": 1.29, "C6–C9": 1.53, "Ni1–N12": 2.27, "C9–N12": 1.47, "N12–C13": 1.48, "N12–C17": 1.47, "C21–C25": 1.51, "Ni1–O27": 2.2, "C25–O27": 1.48, "C25–C28": 1.54, "C28–N31": 1.46, "N31–C32": 1.46, "N31–C36": 1.46}, "bader_charge_e": -1.11, "bader_charges_e": {"Ni1": 0.11, "C2": 0.02, "C6": 0.75, "O8": -1.08, "C9": 0.28, "N12": -0.94, "C13": 0.28, "C17": 0.31, "C21": 0.02, "C25": 0.42, "O27": -1.3, "C28": 0.32, "N31": -0.94, "C32": 0.33, "C36": 0.32}, "work_function_eV": {"the_layer_alone": 5.55, "with_it": 4.36}, "wavenumbers_cm-1": "508i 41 56 66 71 92 99 106 116 129 144 157 171 183 192 195 205 224 239 251 257 268 270 277 279 302 342 345 355 393 402 412 426 449 464 487 496 546 576 715 817 825 839 874 886 897 913 932 962 999 1007 1011 1018 1026 1035 1078 1080 1087 1112 1119 1145 1147 1163 1170 1221 1234 1243 1257 1274 1294 1329 1336 1339 1347 1358 1373 1387 1391 1399 1402 1405 1414 1418 1425 1427 1429 1433 1438 1440 1447 1454 1456 1463 1472 2810 2818 2845 2880 2884 2884 2889 2918 2921 2938 2960 2972 2975 2996 3009 3012 3013 3014 3026 3028 3048 3062 3092", "to_the_nearest_spectators_Å": ["H3–Cl(l) 2.52", "H23–Cl(l) 2.69", "H22–Cl(l) 2.72"], "structure_Å": "Ni1 0.00 0.00 1.12; C2 -3.35 -0.34 3.62; H3 -3.76 -1.33 3.40; H4 -4.16 0.40 3.66; H5 -2.87 -0.37 4.61; C6 -2.29 0.06 2.63; H7 -3.19 0.20 1.30; O8 -1.43 -0.82 2.27; C9 -1.79 1.50 2.74; H10 -2.22 1.99 3.65; H11 -2.11 2.11 1.88; N12 -0.32 1.51 2.79; C13 0.15 0.93 4.06; H14 1.23 1.11 4.15; H15 -0.34 1.45 4.91; H16 -0.04 -0.15 4.12; C17 0.19 2.88 2.70; H18 -0.11 3.47 3.59; H19 -0.24 3.38 1.82; H20 1.28 2.87 2.62; C21 3.93 -1.44 2.90; H22 4.22 -2.04 2.03; H23 4.52 -0.52 2.91; H24 4.17 -2.03 3.79; C25 2.45 -1.14 2.89; H26 2.20 -0.53 3.76; O27 2.09 -0.25 1.76; C28 1.56 -2.39 2.92; H29 0.78 -2.30 2.14; H30 2.16 -3.30 2.67; N31 0.85 -2.55 4.19; C32 1.76 -2.87 5.28; H33 2.33 -3.81 5.09; H34 2.48 -2.06 5.44; H35 1.18 -3.00 6.21; C36 -0.19 -3.57 4.06; H37 0.24 -4.57 3.83; H38 -0.88 -3.29 3.26; H39 -0.75 -3.64 5.00; Si(s) -0.48 1.52 -0.40; Si(s) -1.01 -1.30 -0.36; Si(s) 2.33 -0.39 0.08; Si(s) -3.43 0.37 -0.33; Cl(l) -3.49 -3.44 2.05; Cl(l) 4.48 2.00 1.97; Cl(l) 5.90 -4.18 2.01"}}, "notes": ["The two faces' tops are bound in unlike ways, so their difference includes a change of path.", "In RPBE the reactant lies above the free molecule at this structure, so barriers and rates from that state mean little there."], "notes_on_the_results": {"doubts": ["In rev-vdW-DF2 1 of 6 starts of Ni(dmap)2* on the clean face didn't stay as they were. The lowest of those became Ni(dmap)* + dmap*, 0.53 eV above the given state, which may be short-lived."]}, "run_times": ["a search for a fragment's layers with the learned potential PET-MAD (144 atoms): 4,273 s on 16 vCPUs (AMD EPYC).", "anneals by molecular dynamics, and relaxations with a learned potential, and not DFT (128 atoms): 38 s on one shared H100.", "relaxations with a learned potential, and not DFT (128 atoms): 1 s on one shared H100.", "rev-vdW-DF2 relaxation of a slab in our DFT code, 5 runs (128 atoms): 82 to 273 s each on 16 vCPUs (AMD EPYC, Intel Xeon).", "rev-vdW-DF2 single point on a slab in our DFT code, with a search for lower electronic states, 4 runs (128 to 167 atoms): 94 to 2,476 s each on 16 vCPUs (Intel Xeon).", "a search for a fragment's poses with the learned potential PET-MAD (159 atoms): 4,550 s on 16 vCPUs (Intel Xeon).", "a search for a step's saddles with the learned potential PET-MAD, 3 runs (159 to 167 atoms): 880 to 4,275 s each on 16 vCPUs (AMD EPYC, Intel Xeon).", "a search for a fragment's poses among spectators with the learned potential PET-MAD (167 atoms): 1,787 s on 16 vCPUs (AMD EPYC).", "rev-vdW-DF2 search for a saddle and its ends in our DFT code, with the learned potential PET-MAD choosing the steps, 2 runs (167 atoms): 1,552 to 2,911 s each on 16 vCPUs (AMD EPYC, Intel Xeon).", "r²SCAN+rVV10 single point on a slab in our DFT code, with a search for lower electronic states, 2 runs (128 to 167 atoms): 222 to 799 s each on 16 vCPUs (AMD EPYC, Intel Xeon).", "optB88-vdW single point on a slab in our DFT code, with a search for lower electronic states, 2 runs (128 to 167 atoms): 84 to 124 s each on 16 vCPUs (AMD EPYC).", "RPBE single point on a slab in our DFT code, with a search for lower electronic states, 2 runs (128 to 167 atoms): 151 to 161 s each on 16 vCPUs (Intel Xeon).", "rev-vdW-DF2 force constants of an adsorbate by finite differences in our DFT code, 7 runs (167 atoms): 1,028 to 3,919 s each on 16 vCPUs (AMD EPYC, Intel Xeon)."]}